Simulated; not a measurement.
{"formula": "Mn3Sb2O4I4", "space_group": "Cmce", "property": "electric field gradients and quadrupole couplings", "method": {"name": "r²SCAN+U+rVV10 (U = 1.7 eV on Mn)", "program": "dft", "known_error": "In our tests on 74 crystals, none a known magnet or with a U, 83 quadrupole couplings lay typically 10% from the measured ones, but small ones can be far off, and in four salts with nearly degenerate d orbitals Fe's Mössbauer splittings were mostly 1.6 to 3 times too large."}, "notes": ["The gradients are for atoms at rest. Vzz is the tensor's principal value of largest size. A coupling is the size of eQVzz/h, for the isotope's tabulated quadrupole moment Q (Stone, IAEA, INDC(NDS)-0833, 2021). A site's number counts its element's sites in the structure's order.", "Spin–orbit coupling is left out, which can move the gradients at and beside Sb and I. In our tests it moved some heavy elements' by next to nothing, and Bi's in Bi₂Se₃ by over half.", "The gradients are those of the magnetic state, whose order, uneven filling of the orbitals or slight distortion can give a site a gradient or an asymmetry that the structure's symmetry forbids. Where it makes a site's atoms differ, the largest is given. An NQR line leaves out the hyperfine field of that order, which would split it.", "The remaining notes are on the crystal's structure and ground state.", "In our tests on oxides, the gap in r²SCAN with a U missed measured ones by 0.5 eV on average, and was about as often too wide as too narrow.", "r²SCAN+U+rVV10 can choose the wrong magnetic order, or give one to a crystal that really has none."], "caution": "Some of these results are doubtful; see the notes after them.", "structure": {"cell": {"a": 6.504, "b": 13.604, "c": 14.974}, "sites": [["Mn", "4a", 0, 0, 0], ["Mn", "8e", 0.25, 0.0115, 0.25], ["Sb", "8f", 0, 0.1012, 0.4449], ["O", "8d", 0.3082, 0, 0], ["O", "8f", 0, 0.0378, 0.3281], ["I", "8f", 0, 0.1335, 0.8417], ["I", "8f", 0, 0.1676, 0.1258]], "relaxed_in": "r²SCAN+U+rVV10 (U = 1.7 eV on Mn)", "starting_structure": "a calculated one from the Materials Project"}, "values": {"sites": {"Mn1": {"Vzz_1e21_V_per_m2": -11.2, "asymmetry": 0.05, "isotope": "55Mn", "quadrupole_coupling_size_MHz": 89.5, "highest_NQR_line_MHz": 26.8}, "Mn2": {"Vzz_1e21_V_per_m2": -10.7, "asymmetry": 0.12, "isotope": "55Mn", "quadrupole_coupling_size_MHz": 85.5, "highest_NQR_line_MHz": 25.6}, "Sb": {"Vzz_1e21_V_per_m2": -38.4, "asymmetry": 0.53, "isotope": "121Sb", "quadrupole_coupling_size_MHz": 504, "highest_NQR_line_MHz": 144}, "O1": {"Vzz_1e21_V_per_m2": -8.31, "asymmetry": 0.83, "isotope": "17O", "quadrupole_coupling_size_MHz": 5.14, "highest_NQR_line_MHz": 1.4}, "O2": {"Vzz_1e21_V_per_m2": -7.62, "asymmetry": 0.99, "isotope": "17O", "quadrupole_coupling_size_MHz": 4.72, "highest_NQR_line_MHz": 1.25}, "I1": {"Vzz_1e21_V_per_m2": 11.6, "asymmetry": 0.05, "Vzz_axis": "at 34° to its shortest bond (to Mn)", "isotope": "127I", "quadrupole_coupling_size_MHz": 194, "highest_NQR_line_MHz": 58.1}, "I2": {"Vzz_1e21_V_per_m2": 8.01, "asymmetry": 0.48, "Vzz_axis": "along a", "isotope": "127I", "quadrupole_coupling_size_MHz": 133, "highest_NQR_line_MHz": 38.4}}}, "ground_state": {"method": "r²SCAN+U+rVV10", "program": "dft", "energy_above_hull_meV_per_atom": 0, "magnetic_order": "antiferromagnetic"}, "notes_on_the_results": {"notes": ["By Löwdin's projections, I1's p orbital along the axis of Vzz holds 1.81 electrons, and the two across it 1.87 each on average; I2's p orbital along the axis of Vzz holds 1.79 electrons, and the two across it 1.86 each on average. These counts move charge from anions to cations, so they compare only between sites with like neighbours, and to about 0.03 electron. In our tests an imbalance of under 0.2 electron followed the gradient poorly.", "Where the asymmetry is near 1, Vzz's sign and axis say little."]}, "run_times": {"this_property": ["r²SCAN+U+rVV10 single point with electric field gradients (26 atoms, 80 k-points, spin-polarised): 3.4 min on 16 vCPUs (AMD EPYC).", "r²SCAN+U+rVV10 single point (26 atoms, 80 k-points, spin-polarised): 3.6 min on 16 vCPUs (AMD EPYC).", "Together these used 1.9 vCPU-hours."]}}